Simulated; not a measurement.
{"formula": "Sc2RuSn2", "space_group": "C2/m", "property": "Mössbauer parameters", "of": {"nucleus": "119Sn"}, "method": {"name": "r²SCAN", "program": "dft", "known_error": "In our tests its isomer shifts missed 27 measured ones by 0.12 mm/s on average, and its splittings were typically a quarter off, and too large for tin(II)."}, "notes": ["The parameters are for atoms at rest. Velocities are for the γ ray of 23.87 keV. The splitting has the sign of eQVzz, for the excited level's tabulated quadrupole moment Q of −132 mb (Stone, IAEA, INDC(NDS)-0833, 2021). A site's number counts its element's sites in the structure's order.", "The isomer shift is against CaSnO₃ or SnO₂, from the density at the nucleus by a straight line that is fitted to the measured shifts of 27 sites. How well it ranks similar crystals hasn't been tested.", "Spin–orbit coupling is left out, which can move the gradients at and beside Sn. In our tests it moved some heavy elements' by next to nothing, and Bi's in Bi₂Se₃ by over half."], "caution": "The crystal's structure or ground state is in some doubt; see the notes after the results.", "structure": {"cell": {"a": 10.438, "b": 4.283, "c": 10.553, "beta": 114.61}, "sites": [["Sc", "4i", -0.0093, 0, 0.3261], ["Sc", "4i", 0.1794, 0, 0.1339], ["Ru", "4i", 0.2842, 0, 0.6793], ["Sn", "4i", 0.3453, 0, 0.4518], ["Sn", "4i", 0.4564, 0, 0.1119]], "relaxed_in": "r²SCAN", "starting_structure": "a guess, made by putting other elements into a structure that a learned potential had relaxed, and scaling its cell"}, "values": {"sites": {"Sn1": {"isomer_shift_mm_per_s": 1.71, "quadrupole_splitting_mm_per_s": -1.55, "Vzz_1e21_V_per_m2": 17.9, "asymmetry": 0.54, "Vzz_axis": "at 76° to its shortest bond (to Ru)"}, "Sn2": {"isomer_shift_mm_per_s": 1.83, "quadrupole_splitting_mm_per_s": -1.22, "Vzz_1e21_V_per_m2": 13.8, "asymmetry": 0.62, "Vzz_axis": "towards a neighbouring Sn"}}, "mean_isomer_shift_mm_per_s": 1.77}, "ground_state": {"method": "r²SCAN", "program": "dft", "energy_above_hull_meV_per_atom": 96, "magnetic_order": "none"}, "notes_on_the_results": {"notes": ["By Löwdin's projections, Sn1's valence shell holds 1.36 s and 2.97 p electrons, of which the p orbital along the axis of Vzz holds 0.86 electrons, and the two across it 1.05 each on average; Sn2's valence shell holds 1.42 s and 3.25 p electrons, of which the p orbital along the axis of Vzz holds 0.93 electrons, and the two across it 1.16 each on average. These counts move charge from anions to cations, so they compare only between sites with like neighbours, and to about 0.03 electron. In our tests such counts followed large changes of a gradient, but not always those of about 10%. In a few test crystals an s electron was worth about +3.6 mm/s of shift, and a p electron −0.4.", "The remaining notes are on the crystal's structure and ground state.", "The crystal's relaxation moved far from the starting structure."]}, "run_times": {"this_property": ["r²SCAN single point with electric field gradients, 2 runs (10 atoms): 20 s (960 k-points) and 29 s (1,920 k-points) on 16 vCPUs (AMD EPYC).", "r²SCAN single point (10 atoms, 480 k-points): 22 s on 16 vCPUs (Intel Xeon).", "Together these used 19 vCPU-minutes."]}}